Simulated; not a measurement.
{"formula": "AgRhF6", "space_group": "P-1", "property": "orbital make-up of the electronic states", "method": {"name": "r²SCAN, with Löwdin's projections of the states", "program": "our DFT code", "known_error": "In our tests on 61 crystals, our DFT code and VASP agreed within 0.05 eV on a centre and 1 point on a share nine times in ten, but another choice of orbitals often changes a share by 10 to 60% of itself, and typically moves a centre by 0.1 eV, or by 0.3 for an early metal's d and 0.7 for a metal's p."}, "notes": ["Our DFT code projects the states on free atoms' orbitals, made orthogonal by Löwdin's method, and our own script averages over energy, so counts and shares are approximate.", "A shell's centre is the mean energy of the middle 80% of its filled states, over all its element's atoms, and its marks are the means around their 10% and 90% points. Its count includes its share of the bonds, so a formally empty shell has one too.", "What a shell has below the lowest energy that is counted, as in the 2s bands of N, O and F, is left out, so its count can be short.", "Energies are from the valence-band top, and states are counted down to −12 eV. A shell may have gaps between its marks, so its centre is a mean and needn't be a level. Weight in a distant band can pull a mark far out, and the centre too.", "The shares of the highest filled and the lowest empty state are means over any states that are degenerate with them. Those within 0.3 eV can differ, since a flatter band nearby can outweigh that state.", "The rest of the states lies in shells that aren't named, such as most elements' outer s, or in no orbital, as between the atoms. Most metals' empty p shells aren't projected on, so their neighbours' counts and shares take in part of that weight.", "The remaining notes are on the crystal's structure and ground state.", "r²SCAN can choose the wrong magnetic order, or give one to a crystal that really has none."], "caution": "The crystal's structure or ground state is in some doubt; see the notes after the results.", "values": {"filled_shells": {"Ag 4d": {"electrons_per_atom": 9.4, "centre_eV": -2.34, "lower_mark_eV": -4.9, "upper_mark_eV": -0.9}, "Rh 4d": {"electrons_per_atom": 6.6, "centre_eV": -3.71, "lower_mark_eV": -6.9, "upper_mark_eV": -0.4}, "F 2p": {"electrons_per_atom": 5.5, "centre_eV": -3.99, "lower_mark_eV": -6.2, "upper_mark_eV": -1.8}}, "shares_within_0.3_eV_of_the_valence_band_top_percent": {"Rh 4d": 52, "F 2p": 37, "Ag 4d": 9, "the rest": 2}, "shares_within_0.3_eV_of_the_conduction_band_bottom_percent": {"Rh 4d": 38, "F 2p": 34, "Ag 4d": 26, "the rest": 2}, "shares_of_the_highest_filled_state_percent": {"Rh 4d": 52, "F 2p": 39, "Ag 4d": 7, "the rest": 2}, "shares_of_the_lowest_empty_state_percent": {"Ag 4d": 47, "F 2p": 31, "Rh 4d": 20, "the rest": 3}, "other_spins_edge_below_the_valence_band_top_eV": 0.33, "other_spins_edge_above_the_conduction_band_bottom_eV": 2.14, "top_and_bottom_have_opposite_spins": false}, "structure": {"cell": {"a": 4.986, "b": 5.034, "c": 5.551, "alpha": 113.66, "beta": 91.44, "gamma": 118.79}, "sites": [["Ag", "1a", 0, 0, 0], ["Rh", "1f", 0.5, 0, 0.5], ["F", "2i", 0.1222, 0.5741, 0.2775], ["F", "2i", 0.2677, 0.1524, 0.7212], ["F", "2i", 0.4355, 0.1728, 0.2641]], "relaxed_in": "r²SCAN", "starting_structure": "a calculated one from the Alexandria database"}, "ground_state": {"method": "r²SCAN", "program": "our DFT code", "energy_above_hull_meV_per_atom": 0, "magnetic_order": "ferromagnetic"}, "notes_on_the_results": {"notes": ["The remaining notes are on the crystal's structure and ground state.", "The crystal's relaxation began in space group C2/m with 8 atoms in the primitive cell, and didn't keep that symmetry.", "Without a U, the gap in r²SCAN of a compound with moments on an open d shell can be several times too narrow.", "The ground state leaves out spin–orbit coupling, which is strong on Rh, and can change or remove the moments, and with them the order and any gap."]}, "run_times": {"this_property": ["Our DFT code, r²SCAN single point with density of states (32 atoms, 90 k-points, 440-point k-mesh for the density of states, spin-polarised): 8.1 min on 16 vCPUs (Intel Xeon)."]}}